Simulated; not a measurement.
{"formula": "RbNaRuO4", "space_group": "P2_1/m", "property": "orbital make-up of the electronic states", "method": {"name": "r²SCAN, with Löwdin's projections of the states", "program": "our DFT code", "known_error": "In our tests on 61 crystals, our DFT code and VASP agreed within 0.05 eV on a centre and 1 point on a share nine times in ten, but another choice of orbitals often changes a share by 10 to 60% of itself, and typically moves a centre by 0.1 eV, or by 0.3 for an early metal's d and 0.7 for a metal's p."}, "notes": ["Our DFT code projects the states on free atoms' orbitals, made orthogonal by Löwdin's method, and our own script averages over energy, so counts and shares are approximate.", "A shell's centre is the mean energy of the middle 80% of its filled states, over all its element's atoms, and its marks are the means around their 10% and 90% points. Its count includes its share of the bonds, so a formally empty shell has one too.", "What a shell has below the lowest energy that is counted, as in the 2s bands of N, O and F, is left out, so its count can be short.", "Energies are from the valence-band top, and states are counted down to −12 eV, or −17 for Rb 4p. A shell may have gaps between its marks, so its centre is a mean and needn't be a level. Weight in a distant band can pull a mark far out, and the centre too.", "The shares of the highest filled and the lowest empty state are means over any states that are degenerate with them. Those within 0.3 eV can differ, since a flatter band nearby can outweigh that state.", "The rest of the states lies in shells that aren't named, such as most elements' outer s, or in no orbital, as between the atoms. Most metals' empty p shells aren't projected on, so their neighbours' counts and shares take in part of that weight.", "These states are calculated without spin–orbit coupling, which would split Rb 4p.", "The remaining notes are on the crystal's structure and ground state.", "r²SCAN can choose the wrong magnetic order, or give one to a crystal that really has none."], "caution": "The crystal's structure or ground state is in some doubt; see the notes after the results.", "structure": {"cell": {"a": 6.01, "b": 6.004, "c": 7.419, "beta": 106.86}, "sites": [["Rb", "2e", 0.2269, 0.25, 0.4456], ["Na", "2e", 0.3107, 0.25, 0.9621], ["Ru", "2e", 0.7666, 0.25, 0.8415], ["O", "2e", 0.9289, 0.25, 0.6771], ["O", "2e", 0.9527, 0.25, 0.0724], ["O", "4f", 0.4341, 0.5236, 0.1983]], "relaxed_in": "r²SCAN", "starting_structure": "a calculated one from the Alexandria database"}, "values": {"filled_shells": {"Rb 4p": {"electrons_per_atom": 6.0, "centre_eV": -10.42, "lower_mark_eV": -10.5, "upper_mark_eV": -10.3}, "Ru 4d": {"electrons_per_atom": 5.5, "centre_eV": -5.72, "lower_mark_eV": -6.6, "upper_mark_eV": -1.2}, "O 2p": {"electrons_per_atom": 4.8, "centre_eV": -3.71, "lower_mark_eV": -6.3, "upper_mark_eV": -1.7}}, "shares_within_0.3_eV_of_the_valence_band_top_percent": {"O 2p": 58, "Ru 4d": 38, "the rest": 4}, "shares_within_0.3_eV_of_the_conduction_band_bottom_percent": {"Ru 4d": 49, "O 2p": 46, "the rest": 5}, "shares_of_the_highest_filled_state_percent": {"O 2p": 60, "Ru 4d": 37, "the rest": 3}, "shares_of_the_lowest_empty_state_percent": {"Ru 4d": 49, "O 2p": 45, "the rest": 6}}, "ground_state": {"method": "r²SCAN", "program": "our DFT code", "energy_above_hull_meV_per_atom": 59, "magnetic_order": "antiferromagnetic"}, "notes_on_the_results": {"notes": ["The highest energy at which Rb 4p holds most of the states is −10.32 eV, and the next band begins 3.50 eV above that.", "The remaining notes are on the crystal's structure and ground state.", "Without a U, the gap in r²SCAN of a compound with moments on an open d shell can be several times too narrow.", "The ground state leaves out spin–orbit coupling, which is strong on Ru, and can change or remove the moments, and with them the order and any gap."]}, "run_times": {"this_property": ["Our DFT code, r²SCAN single point with density of states (28 atoms, 4×4×4 k-mesh, 392-point k-mesh for the density of states, spin-polarised): 6.0 min on 16 vCPUs (Intel Xeon)."]}}